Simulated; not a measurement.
{"step": "Al(CH3)I2* → Al(CH3)I* + I*", "face": "Al₃Ti(110)", "about": "Part of a network of reactions for the thermal atomic layer deposition of Al3Ti on itself. The slab was cut from the crystal at rev-vdW-DF2's lattice (a = 3.833, c = 8.610 Å), and is 8.1 Å thick, with its lowest 57% of atoms held and Al outermost. In rev-vdW-DF2 it had the lowest surface energy of 23 endings of 9 low-index faces that aren't polar, each in its smallest cell, at chemical potentials midway between those of the film's equilibria with its two neighbouring solids. In rev-vdW-DF2's tests of this slab with Cl, CO and an adatom, a finer k-mesh than the energies' moved an energy of adsorption by up to 0.03 eV (1.9%), a wider cell (where the site was the same) by 0.007 eV (0.5%), and more held layers by 0.07 eV (4.5%), where the percentages are of those energies' mean size.", "method": "Plane-wave PAW DFT in our DFT code. rev-vdW-DF2 made the structures and vibrations, from starts that learned potentials proposed, and r²SCAN+rVV10, optB88-vdW and RPBE are single points on those structures. optB88-vdW is close kin to rev-vdW-DF2, so their agreement shows little, and RPBE has no dispersion, so it binds large fragments too weakly. A star marks what is adsorbed. Each fragment is alone in its cell on a clean face, where a film that grows is crowded and rough. Energies are electronic, with no zero-point energy unless they say so. The slab is Al66Ti18, with its lowest 48 atoms held, in a cell of 1.40 nm² by 25 Å, with a dipole correction. Its k-mesh is 2×2 shifted for structures and 3×3 shifted for energies, which are extrapolated from a Gaussian smearing of 0.2 eV. Each energy had a search for lower electronic states. rev-vdW-DF2's also tested for a magnet, and the other methods have spin only where it found one. Wavenumbers are with the slab held still, so by the reduced mass the stretch of a bond to one of its atoms is too low, by up to about half where that atom is much the lighter. Reactants and products are each at their lowest found, and apart, from runs that aren't among those timed here. Free molecules and solids were relaxed in rev-vdW-DF2 too, in cells and meshes of their own, and each method has one cutoff for them and the slab. Atoms count as bonded within 1.22 times the sum of their covalent radii plus 0.1 Å, and hollows of different stacking aren't told apart.", "search": "The learned potential PET-MAD began 18 scans and 40 guesses with the bonds half made, and refined the lowest, which it also tried at 24 other places. Another learned potential climbed from 32 copies of the lowest tops. DFT tried 3 of the lowest paths, and a lower one may exist. Moves between sites and conformers are taken to be faster than the step. One calculator jumped between all these structures, which is the likely cause of any warning on its trajectory's energy.", "known_errors": ["Against 15 barriers of small molecules on Ru, Rh, Ir and NiAl, derived from measurements (three are those of functionals that match molecular beams, one of them RPBE), the mean absolute error was 0.41 eV (46% of the mean size) in rev-vdW-DF2, 0.50 (55%) in r²SCAN+rVV10, 0.35 (39%) in optB88-vdW and 0.16 (18%) in RPBE. On average rev-vdW-DF2 put the 7 from the gas 0.56 eV (77%) too low, the 5 splittings on the surface 0.29 eV (31%) too low and the 3 recombinations 0.28 eV (22%) too high. In rev-vdW-DF2, 29 differences between them of over 0.2 eV (0.87 on average) were 58% off, and 86% had the right sign. So rev-vdW-DF2 missed our pass mark (0.2 eV and 25%, with differences under 50% off and 85% right in sign). RPBE met it. Trends between faces are barely tested. No measured case had a halogen, a precursor or a large ligand, or was on Mo or a silicide.", "In all 26 whole reactions that were checked against tabulated enthalpies (of metal halides, carbonyls and RuO₄), all four methods put the way from the gaseous precursor to the film too far uphill, by a mean 1.6 to 1.9 eV a molecule (47% to 57% of the mean size). Their spread doesn't show this error, and how it's shared among the steps is unknown.", "A random 162 steps were searched again on PET-MAD alone, about three times as hard and from another seed. In rev-vdW-DF2 its top was over 0.1 eV lower (about 14% of a typical barrier) in 24, and that much higher in 11. Only 10 of the lower ones were converged saddles that lead to the products, and those were at most 0.5 eV lower.", "As a test of the program alone, VASP made r²SCAN+rVV10 single points on the same structures for 1099 steps of smaller fragments without spin. Its barriers differed from our DFT code's by a mean 0.004 eV (0.6% of their mean size), and by at most 0.03."], "outcome": "The top is a saddle that was converged on DFT's forces, with a negative curvature along its mode. DFT relaxations from its two sides gave the structures before and after it. Those could stop at 0.05 eV/Å, so either may be a shelf and no true minimum.", "top_above_the_reactants_eV": {"rev-vdW-DF2": 0.02, "r²SCAN+rVV10": 0.03, "optB88-vdW": 0.03, "RPBE": 0.03, "range": "0.01 eV, of values near zero (0.01 eV without RPBE)"}, "top_above_the_free_molecule_eV": {"rev-vdW-DF2": -1.98, "r²SCAN+rVV10": -2.06, "optB88-vdW": -1.96, "RPBE": -1.01, "range": "1.05 eV, 60% of their mean size (0.10 eV without RPBE)", "signs": "agree"}, "reaction_energy_eV": {"rev-vdW-DF2": 0.03, "r²SCAN+rVV10": 0.01, "optB88-vdW": 0.04, "RPBE": -0.06, "range": "0.10 eV, of values near zero (0.03 eV without RPBE)", "signs": "differ, but only by RPBE's"}, "rates": {"about": "By transition-state theory, at kT/h over the highest in free energy of the top and the two sides, with no tunnelling, diffusion or count of equivalent paths. Where two fragments meet, a constant is per site, and is to be multiplied by both coverages. The adsorbate's atoms vibrate harmonically on a rigid slab, with imaginary modes and those under 50 cm⁻¹ raised to that, which understates the entropy of what is loosely bound.", "°C": [200, 300, 400], "forward": {"rev-vdW-DF2_zero_point_change_to_the_top_eV": 0.0, "rev-vdW-DF2_prefactor_over_the_top_at_300_°C_per_s": "1.6e+12", "log10_rate_constant_per_s": {"rev-vdW-DF2": [12.0, 12.0, 12.1], "r²SCAN+rVV10": [11.9, 12.0, 12.0], "optB88-vdW": [11.9, 12.0, 12.0], "RPBE": [11.9, 12.0, 12.0], "range": [0.1, 0.0, 0.1], "range_without_RPBE": [0.1, 0.0, 0.1]}}, "backward": {"rev-vdW-DF2_zero_point_change_to_the_top_eV": 0.0, "rev-vdW-DF2_prefactor_over_the_top_at_300_°C_per_s": "1.1e+12", "log10_rate_constant_per_s": {"rev-vdW-DF2": [12.1, 12.1, 12.1], "r²SCAN+rVV10": [11.9, 11.9, 11.9], "optB88-vdW": [12.2, 12.2, 12.1], "RPBE": [11.1, 11.3, 11.4], "range": [1.1, 0.9, 0.7], "range_without_RPBE": [0.3, 0.3, 0.2]}}, "from_the_gas": {"about": "Of an ideal gas that is trapped at every collision, and then either leaves or takes this step, on 15 sites a nm².", "collisions_per_site_and_s_at_10_Pa": [4700.0, 4300.0, 3900.0], "log10_chance_per_collision": {"rev-vdW-DF2": [0.0, 0.0, 0.0], "r²SCAN+rVV10": [0.0, 0.0, 0.0], "optB88-vdW": [0.0, 0.0, 0.0], "RPBE": [0.0, 0.0, 0.0], "range": [0.0, 0.0, 0.0], "range_without_RPBE": [0.0, 0.0, 0.0]}}}, "in_rev-vdW-DF2": {"apart": {"Al(CH3)I2*": "Al to 4 Al and 1 Ti; I to 1 Al (×2)", "Al(CH3)I*": "Al to 4 Al and 1 Ti; I to 1 Al", "I*": "I to 2 Al"}, "along_the_path": {"before": {"eV_against_the_top_on_the_structures_mesh": -0.02, "parting_Al1–I6_Å": 2.95, "bonded": "Al to 4 Al and 1 Ti; I to 1 Al (×2)"}, "top": {"eV_against_the_top_on_the_structures_mesh": 0.0, "parting_Al1–I6_Å": 3.2, "bonded": "Al to 4 Al and 1 Ti; I to 1 Al (×2)"}, "after": {"eV_against_the_top_on_the_structures_mesh": -0.04, "parting_Al1–I6_Å": 3.79, "bonded": "Al to 4 Al and 1 Ti; I to 2 Al; I to 1 Al"}}, "at_the_top": {"bonds_to_the_slab_Å": {"Al1–Ti(s)": [2.71], "Al1–Al(s)": [2.95, 2.96, 2.96, 2.98], "I6–Al(s)": [2.71], "I7–Al(s)": [2.72]}, "own_bonds_Å": {"Al1–C2": 1.98, "C2–H3": 1.1, "C2–H4": 1.1, "C2–H5": 1.1, "Al1–I6": 3.2, "Al1–I7": 2.9}, "bader_charge_e": -1.06, "bader_charges_e": {"Al1": 1.02, "C2": -0.71, "H3": 0.01, "H4": -0.01, "H5": -0.0, "I6": -0.67, "I7": -0.71}, "work_function_eV": {"clean": 4.3, "with_it": 4.63}, "d_band_centre_of_the_bonded_atoms_when_clean_eV": 1.23, "largest_move_of_a_slab_atom_Å": 0.11, "wavenumbers_cm-1": "22i 16 29 46 84 89 100 110 132 154 178 203 593 635 647 1166 1383 1390 2920 2986 3017", "structure_Å": "Al1 0.00 0.00 1.46; C2 1.20 0.48 2.97; H3 0.72 0.27 3.94; H4 1.49 1.54 2.95; H5 2.12 -0.12 2.90; I6 -2.22 1.98 2.66; I7 -1.33 -2.19 2.81; Ti(s) -0.09 -0.01 -1.24; Al(s) -1.49 -2.19 0.10; Al(s) 1.30 2.18 -0.06; Al(s) 1.29 -2.17 -0.06; Al(s) -1.45 2.16 0.06"}}, "notes": ["No barrier was sought between the gas and its adsorbed state."], "run_times": ["a search for a fragment's poses with the learned potential PET-MAD (91 atoms): 593 s on 16 vCPUs (Intel Xeon).", "a search for a step's saddles with the learned potential PET-MAD (91 atoms): 496 s on 16 vCPUs (AMD EPYC).", "rev-vdW-DF2 search for a saddle and its ends in our DFT code, with the learned potential PET-MAD choosing the steps, 2 runs (91 atoms): 216 to 508 s each on 16 vCPUs (AMD EPYC, Intel Xeon).", "rev-vdW-DF2 relaxation of a slab in our DFT code (84 atoms): 22 s on 16 vCPUs (AMD EPYC).", "rev-vdW-DF2 single point on a slab in our DFT code, with a search for lower electronic states, 3 runs (84 to 91 atoms): 16 to 228 s each on 16 vCPUs (AMD EPYC).", "r²SCAN+rVV10 single point on a slab in our DFT code, with a search for lower electronic states, 2 runs (84 to 91 atoms): 87 to 101 s each on 16 vCPUs (AMD EPYC).", "optB88-vdW single point on a slab in our DFT code, with a search for lower electronic states, 2 runs (84 to 91 atoms): 23 to 37 s each on 16 vCPUs (AMD EPYC).", "RPBE single point on a slab in our DFT code, with a search for lower electronic states, 2 runs (84 to 91 atoms): 21 to 62 s each on 16 vCPUs (AMD EPYC, Intel Xeon).", "searches for saddles and their ends with a learned potential, and not DFT (91 atoms): 24 s on one shared H100.", "rev-vdW-DF2 force constants of an adsorbate by finite differences in our DFT code, 2 runs (91 atoms): 181 to 262 s each on 16 vCPUs (AMD EPYC)."]}